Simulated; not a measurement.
{"formula": "AgInSnSe4", "space_group": "Imma", "property": "relaxed structure and formation energy", "method": {"name": "r²SCAN+rVV10", "program": "dft", "known_error": "On compounds with a large volume per atom in our tests, it missed measured formation enthalpies by 0.06 eV per atom and volumes by 1.7% on average. Its competing phases and elements may have used any of our builds. Put on one zero, their energies agreed within 0.13 meV per atom in nine of ten, but about one magnetic run in fifty ended in another state."}, "notes": ["A learned potential took the relaxation's first steps, and DFT finished it. No distortion of lower symmetry was looked for, except any that an order of spins or orbitals brings, so the crystal may be unstable against one.", "The values with spin–orbit coupling rest on a further run, with no atom moved. All the others leave it out.", "The hull is built from a list of measured and predicted phases of these elements, in the same method. Most of those were relaxed by a learned potential and then loosely by DFT, which in a few left the potential's cell as it was.", "In our tests the cohesive energies of 22 transition metals missed by 0.4 eV per atom on average, and a compound carries its elements' errors in proportion.", "A label such as Se1 counts that element's sites, in the structure's order.", "The formation energy is relative to fcc Ag, fcc In, grey Sn and trigonal Se.", "r²SCAN+rVV10 puts Cu's and Ag's filled d levels too high, so such a compound's gap is typically 0.6 to 1.1 eV too narrow, and can close."], "caution": "Some of these results are doubtful; see the notes after them.", "structure": {"cell": {"a": 7.981, "b": 8.007, "c": 11.278}, "sites": [["Ag", "4e", 0, 0.25, 0.6331], ["In", "4c", 0.25, 0.25, 0.25], ["Sn", "4a", 0, 0, 0], ["Se", "8h", 0, 0.0168, 0.2386], ["Se", "8i", 0.2349, 0.25, 0.004]], "relaxed_in": "r²SCAN+rVV10", "before_relaxation": {"source": "a calculated one from the Alexandria database", "space_group": "Imma", "cell": {"a": 8.109, "b": 8.12, "c": 11.468}, "sites": [["Ag", "4e", 0, 0.25, 0.6327], ["In", "4c", 0.25, 0.25, 0.25], ["Sn", "4a", 0, 0, 0], ["Se", "8h", 0, 0.0173, 0.2383], ["Se", "8i", 0.2344, 0.25, 0.0045]]}}, "values": {"formation_energy_eV_per_atom": -0.476, "energy_above_hull_meV_per_atom": 0, "cohesive_energy_eV_per_atom": 3.35, "band_gap_eV": 0.28, "gap_is_direct": false, "least_direct_gap_eV": 0.43, "density_g_per_cm3": 6.06, "volume_Å3_per_atom": 25.74, "magnetic_order": "none", "formation_energy_with_spin_orbit_eV_per_atom": -0.472, "band_gap_with_spin_orbit_eV": 0.27, "least_direct_gap_with_spin_orbit_eV": 0.35, "dimensions_of_bonding": 3, "is_polar": false, "nearest_neighbours_Å": {"Ag–Se": 2.58, "Sn–Se": 2.69, "In–Se": 2.74}, "neighbours": {"Ag": "4 Se (2 at 2.58 and 2 at 2.62 Å) [AgSe₄ tetrahedron]", "In": "6 Se (4 at 2.74 and 2 at 2.78 Å) [InSe₆ octahedron, angles 85 to 95°]", "Sn": "6 Se (2 at 2.69 and 4 at 2.74 Å) [SnSe₆ octahedron, angles 86 to 94°]", "Se1": "1 Ag at 2.58 Å, 1 Sn at 2.69 Å and 2 In at 2.74 Å", "Se2": "1 Ag at 2.62 Å, 2 Sn at 2.74 Å and 1 In at 2.78 Å"}, "shortest_distances_of_other_pairs_Å": {"In–In": 3.99, "In–Sn": 3.99}, "lowest_mixture_of_other_formulas": [{"formula": "AgInSe2", "space_group": "I-42d", "share_of_atoms": 0.571, "formation_energy_eV_per_atom": -0.499, "structure_is_from": "the Materials Project"}, {"formula": "SnSe2", "space_group": "P-3m1", "share_of_atoms": 0.429, "formation_energy_eV_per_atom": -0.443, "structure_is_from": "the Materials Project"}], "energy_above_that_mixture_meV_per_atom": -1}, "measured": ["Measured on AgInSnSe4 (tetragonal): band gap 0.94 eV."], "notes_on_the_results": {"notes": ["With a gap as narrow as this crystal's, r²SCAN+rVV10 can put the wrong valley lowest, as it does in Ge.", "Through its 4 Se, Ag shares corners with 6 In and 6 Sn. Through its 6 Se, In shares edges with 2 In and 4 Sn, and corners with 6 Ag. Through its 6 Se, Sn shares edges with 4 In and 2 Sn, and corners with 6 Ag.", "Another structure of this formula, one from the Materials Project in space group I-4, lies 7 meV per atom above the crystal.", "No moments survive from a start with parallel spins.", "The band gap is indirect, from a point near k = (0.48, 0, 0) to Γ. The least direct gap lies at Γ. Here k is in the reciprocal axes of the conventional cell."]}, "run_times": {"relaxation_and_ground_state": ["The learned potential PET-MAD, first guess at the structure, which DFT may not use (14 atoms): 10 s on 4 vCPUs (Intel Xeon).", "r²SCAN+rVV10 single point, 5 runs (14 atoms): from 10 s (45 k-points, light settings) to 24 s (5×5×5 k-mesh) on 4 vCPUs (AMD EPYC), summing to 82 s.", "r²SCAN+rVV10 single point (14 atoms, 128 k-points): 10 s on 16 vCPUs (AMD EPYC).", "r²SCAN+rVV10 relaxation (14 atoms, 4×4×4 k-mesh, 5 steps): 17 s on 16 vCPUs (AMD EPYC).", "r²SCAN+rVV10 single point with band energies, 2 runs (14 atoms, 4×4×4 k-mesh): 10 s (bands at 33 k-points) and 15 s (bands at 76 k-points) on 16 vCPUs (AMD EPYC).", "r²SCAN+rVV10 single point with band energies (14 atoms, 4×4×4 k-mesh, bands at 7 k-points): 20 s on 4 vCPUs (AMD EPYC).", "r²SCAN+rVV10+SOC single point with band energies (14 atoms, 45 k-points, bands at 12 k-points): 18 s on 16 vCPUs (AMD EPYC).", "Together these used 26 vCPU-minutes."]}}